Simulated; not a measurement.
{"formula": "LaMgAu2Al2", "space_group": "P-3m1", "property": "electric field gradients and quadrupole couplings", "method": {"name": "r²SCAN", "program": "dft", "known_error": "These runs use's own PAW data, which differ from the ground state's."}, "notes": ["The gradients are for atoms at rest. Vzz is the tensor's principal value of largest size. A coupling is the size of eQVzz/h, for the isotope's tabulated quadrupole moment Q (Stone, IAEA, INDC(NDS)-0833, 2021).", "Spin–orbit coupling is left out, which can move the gradients at and beside Au. In our tests it moved some heavy elements' by next to nothing, and Bi's in Bi₂Se₃ by over half."], "caution": "Some of these results are doubtful; see the notes after them.", "structure": {"cell": {"a": 4.461, "c": 7.303}, "sites": [["La", "1a", 0, 0, 0], ["Mg", "1b", 0, 0, 0.5], ["Au", "2d", "1/3", "2/3", 0.3], ["Al", "2d", "1/3", "2/3", 0.6912]], "relaxed_in": "r²SCAN", "starting_structure": "a calculated one from the Alexandria database"}, "values": {"sites": {"La": {"Vzz_1e21_V_per_m2": -4.75, "asymmetry": 0.0, "isotope": "139La", "quadrupole_coupling_size_MHz": 23.7, "highest_NQR_line_MHz": 5.07}, "Mg": {"Vzz_1e21_V_per_m2": 0.15, "asymmetry": 0.0, "isotope": "25Mg", "quadrupole_coupling_size_MHz": 0.698, "highest_NQR_line_MHz": 0.21}, "Au": {"Vzz_1e21_V_per_m2": 13.7, "asymmetry": 0.0, "Vzz_axis": "along c (towards a neighbouring Al)", "isotope": "197Au", "quadrupole_coupling_size_MHz": 182, "highest_NQR_line_MHz": 90.8}, "Al": {"Vzz_1e21_V_per_m2": 2.14, "asymmetry": 0.0, "isotope": "27Al", "quadrupole_coupling_size_MHz": 7.58, "highest_NQR_line_MHz": 2.27}}}, "ground_state": {"method": "r²SCAN", "program": "dft", "energy_above_hull_meV_per_atom": 31, "magnetic_order": "none"}, "notes_on_the_results": {"notes": ["By Löwdin's projections in the DFT code, Au's d orbitals hold 9.59 electrons, and dxy + dx²−y² − (dxz + dyz)/2 − dz² is −0.03, with z along the axis of Vzz. These counts move charge from anions to cations, so they compare only between sites with like neighbours, and to about 0.03 electron. A positive imbalance makes Vzz more positive, but uneven p orbitals, which aren't counted, often outweigh it.", "The gradient at Au is less sure than the known error says. Those of linear gold(I) were 11 to 38% too small, and those of square-planar gold(III) up to 1.9 mm/s off, most of all where the measured one is near zero.", "At La, Mg and Al, a coarser mesh of k-points may change the gradient by up to a quarter, or by 0.04 × 10²¹ V/m² where it is small."]}, "run_times": {"this_property": ["r²SCAN single point with electric field gradients (6 atoms, 3,564 k-points): 49 s on 4 vCPUs (Intel Xeon).", "r²SCAN single point with electric field gradients on a coarser k-mesh as a check (6 atoms, 1,764 k-points): 34 s on 4 vCPUs (Intel Xeon).", "r²SCAN single point (6 atoms, 847 k-points): 15 s on 4 vCPUs (AMD EPYC).", "Together these used 6.5 vCPU-minutes."]}}